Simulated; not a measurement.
{"formula": "Cr3C2", "space_group": "Pnma", "property": "relaxed structure and ground state", "method": {"name": "r²SCAN+rVV10", "program": "dft", "in_general": "The crystal is relaxed with density functional theory in a plane-wave PAW code, using r²SCAN+rVV10, with spin. That is r²SCAN, a meta-GGA functional, with the nonlocal rVV10 term for dispersion forces. DFT starts from a learned potential's guess (PET-MAD or PET-OMat) where that lies near the starting structure, and from the starting structure too where the guess goes far. A few collinear magnetic orders are tried wherever a moment survives, and the relaxation keeps the starting symmetry unless such an order lowers it. All this is at 0 K, for perfectly ordered crystals, without zero-point energy, spin–orbit coupling or a Hubbard U.", "caveats": ["In our tests, without rVV10, r²SCAN made most magnetic metals' net moments too large, a few by over half. A weak moment can be several times too large, and even a large one may not be real.", "r²SCAN puts the magnetic metals Cr, Fe and Co too low in energy beside many of their compounds, so one that has been made can seem unstable, most of all where that element is among its competing phases. In our tests, the formation energies of CoSb, Co₂P, Zr₂Co, HfCo₂, FeGe, FeSi and Cr₃Si lay about 0.1 to 0.2 eV per atom above measured ones, but those of Pt's alloys with Cr or Fe (CrPt₃, FePt, FePt₃ and Fe₃Pt) lay about as far below."]}, "notes": ["r²SCAN puts the magnetic metals Cr, Fe and Co too low in energy beside many of their compounds, so one that has been made can seem unstable, most of all where that element is among its competing phases. In our tests, the formation energies of CoSb, Co₂P, Zr₂Co, HfCo₂, FeGe, FeSi and Cr₃Si lay about 0.1 to 0.2 eV per atom above measured ones, but those of Pt's alloys with Cr or Fe (CrPt₃, FePt, FePt₃ and Fe₃Pt) lay about as far below.", "In our tests, without rVV10, r²SCAN made most magnetic metals' net moments too large, a few by over half. A weak moment can be several times too large, and even a large one may not be real."], "values": {"volume_Å3_per_atom": 8.84, "density_g_per_cm3": 6.76, "formation_energy_eV_per_atom": -0.038, "cohesive_energy_eV_per_atom": 5.37, "band_gap_eV": 0.0, "magnetic_order": "antiferromagnetic", "net_spin_moment_μB_per_formula_unit": 0.0, "largest_atomic_spin_moment_μB": 1.58}, "structure": {"cell": {"a": 5.525, "b": 2.79, "c": 11.467}, "sites": [["Cr", "4c", 0.0216, 0.25, 0.0972], ["Cr", "4c", 0.1824, 0.25, 0.7269], ["Cr", "4c", 0.3677, 0.25, 0.9304], ["C", "4c", 0.0968, 0.25, 0.2941], ["C", "4c", 0.2347, 0.25, 0.5463]], "relaxed_in": "r²SCAN+rVV10", "starting_structure": "a measured one from the Crystallography Open Database", "before_relaxation": {"space_group": "Pnma", "cell": {"a": 5.533, "b": 2.829, "c": 11.472}, "sites": [["Cr", "4c", 0.0163, 0.25, 0.0983], ["Cr", "4c", 0.1808, 0.25, 0.7265], ["Cr", "4c", 0.3691, 0.25, 0.9313], ["C", "4c", 0.0993, 0.25, 0.2939], ["C", "4c", 0.2404, 0.25, 0.5469]]}}, "measured": ["Measured at an unlisted temperature: a = 5.533 Å, b = 2.829 Å and c = 11.472 Å (Acta Chemica Scandinavica, 1969; COD 9009906). The relaxed volume is 1.6% smaller. In the measured cell, the relaxed fractional coordinates put every atom within 0.04 Å of its measured place."], "notes_on_the_results": {"notes": ["Relaxed Cr₃C₂: space group Pnma, 20 atoms in the primitive cell, 8.84 Å³ per atom, 6.76 g/cm³", "Neighbours: Cr1 has 5 C (2 at 2.02, 2 at 2.28 to 2.30 and 1 at 2.66 Å, the nearest two 87° apart) and 11 Cr at 2.58 to 2.79 Å. Cr2 has 5 C (2 at 2.01 and 3 at 2.09 Å) and 10 Cr at 2.51 to 2.81 Å. Cr3 has 5 C (2 at 2.01, 1 at 2.05 and 2 at 2.10 Å) and 9 Cr at 2.51 to 2.79 Å. C1 has 8 Cr (7 at 2.01 to 2.30 and 1 at 2.66 Å). C2 has 7 Cr at 2.01 to 2.28 Å.", "Formation energy: −0.038 eV per atom, from antiferromagnetic bcc Cr (space group Im-3m) and graphite (space group P6_3/mmc).", "Cohesive energy: 5.37 eV per atom, from free atoms. The elements' own are Cr 3.75, C 7.71.", "Magnetism: antiferromagnetic, with no net moment. Spins are parallel out to 2.55 Å, and opposed in all of the Cr3–Cr3 pairs at 2.57 Å and in all of the Cr1–Cr3 pairs at 2.58 Å. The spins form alternating (010) layers, 1.4 Å apart. The moments within atomic spheres, whose radii are about 0.4 of each atom's shortest bond and so grow with it, are Cr1 ±1.58, Cr2 ±0.67, Cr3 ±0.81, C1 ±0.07, C2 ±0.08 μB.", "This is the lowest state found from 71 collinear starts. On one structure close to the final one, rougher runs with fewer k-points give the states these energies in meV per Cr, by the share of pairs that are opposed: this order (none of Cr2–Cr3 at 2.51 Å, none at 2.55 Å, all of Cr3–Cr3 at 2.57 Å and all of Cr1–Cr3 at 2.58 Å), −61; none of Cr2–Cr3 at 2.51 Å, all at 2.55 Å, all of Cr3–Cr3 at 2.57 Å and all of Cr1–Cr3 at 2.58 Å, −38; all of Cr2–Cr3 at 2.51 Å, none at 2.55 Å, half of Cr3–Cr3 at 2.57 Å and half of Cr1–Cr3 at 2.58 Å, −23; parallel (0.1 μB on Cr), 0. With each relaxed and with the full k-points, this state lies 43 meV per Cr below the state without moments. The list leaves out further states, from −16.4 up.", "Band gap (r²SCAN+rVV10): none, so it is a metal. The density of states at the Fermi level, averaged over about 0.1 eV, is 0.47 per eV per atom."]}, "run_times": {"this_calculation": ["r²SCAN+rVV10 single point, 2 runs (20 atoms, 48 k-points, spin-polarised): 2.0 to 4.8 min each on 4 vCPUs (Intel Xeon).", "r²SCAN+rVV10 single point, 74 runs: from 5 s (20 atoms, 200 k-points, light settings) to 8.8 min (20 atoms, 200 k-points, spin-polarised, light settings) on 16 vCPUs, summing to 2.6 h.", "r²SCAN+rVV10 relaxation, 6 runs (20 atoms): from 35 s (252 k-points, 7 steps) to 7.8 min (200 k-points, spin-polarised, 14 steps) on 16 vCPUs, summing to 34 min.", "r²SCAN+rVV10 single point with band energies (20 atoms, 504 k-points, bands at 233 k-points, spin-polarised): 2.1 min on 16 vCPUs (AMD EPYC).", "Together these used 51 vCPU-hours."]}}